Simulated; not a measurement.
{"formula": "La2Pd3PtAs4", "space_group": "P-4m2", "property": "Bader charges", "method": {"name": "r²SCAN, with Bader's analysis of the density", "program": "our DFT code", "known_error": "In our tests on over 100 crystals, our DFT code's and VASP's mean charges of an element differed by 0.01 e in the median, and by about 0.3 e at most, in perchlorates, where our DFT code's match a calculation with all the electrons."}, "notes": ["Sites are numbered by element in the order of the structure's list, and are given only where an element's atoms differ by 0.05 e or more.", "A Bader charge is not an oxidation state: in a salt it's usually smaller, and in an alloy it also counts how the atoms share the space.", "Our own script averages the atoms' charges, and gives any maximum of the density on a bond between two like atoms of a non-metal or metalloid to those atoms.", "Electrons between the atoms, as in an electride, count as an atom's unless the density has a maximum there.", "The values leave out spin–orbit coupling."], "values": {"mean_charges_e": {"La": 1.66, "Pd": -0.43, "Pt": -0.74, "As": -0.32}, "charges_of_unlike_sites_e": {"Pd1": -0.34, "Pd2": -0.47}, "mean_basin_volumes_Å3": {"La": 21.6, "Pd": 18.6, "Pt": 21.7, "As": 19.1}}, "structure": {"cell": {"a": 4.487, "c": 9.795}, "sites": [["La", "2g", 0, 0.5, 0.25], ["Pd", "1a", 0, 0, 0], ["Pd", "2g", 0, 0.5, 0.6168], ["Pt", "1b", 0.5, 0.5, 0], ["As", "1c", 0.5, 0.5, 0.5], ["As", "1d", 0, 0, 0.5], ["As", "2g", 0, 0.5, 0.8702]], "relaxed_in": "r²SCAN", "starting_structure": "a calculated one from the Alexandria database"}, "ground_state": {"method": "r²SCAN", "program": "our DFT code", "energy_above_hull_meV_per_atom": 51, "magnetic_order": "none"}, "run_times": {"this_property": ["Our DFT code, r²SCAN single point with Bader charges (10 atoms, 432 k-points): 35 s on 4 vCPUs (AMD EPYC)."]}}